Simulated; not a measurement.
{"formula": "NaU2Se6", "space_group": "Immm", "property": "plasma frequency and Fermi velocity", "method": {"name": "r²SCAN+rVV10", "program": "The DFT code and BoltzTraP2 26.3.1", "known_error": "In our tests on 28 metals, its plasma frequencies missed the measured ones by 13% in the median and were mostly too high, most of all in the magnets Fe and FeSn, at 1.7 and 2.6 times the measured."}, "notes": ["BoltzTraP2 interpolated the bands from 10787 irreducible k-points. The sums over the Fermi surface are at 300 K, without spin–orbit coupling. The plasma frequency is Drude's, unscreened. All electrons are taken to have one mean free path λ, which isn't calculated. Correlations that make electrons heavier are left out.", "In reality an actinide's 5f bands are much changed by spin–orbit coupling and by correlation, which are left out, so these figures are only a rough guide wherever those bands reach the Fermi level.", "These are the figures of the magnetic order that is given, and can change much with that order.", "The remaining notes are on the crystal's structure and ground state.", "A partly filled 5f shell has several states in r²SCAN, and a calculation can end in one that is up to 0.1 eV per atom above the lowest, with another gap and another ranking of the magnetic orders.", "The ground state's moments on uranium are the spins alone, without the orbital moments that spin–orbit coupling brings. The real moments on uranium, and their order, may be quite different, or they may vanish.", "r²SCAN puts the filled 5f levels of uranium too high and the empty ones too low, which can close a gap.", "r²SCAN+rVV10 can give a metal moments that are too large, or that the real one lacks, and can choose the wrong order."], "caution": "Some of these results are doubtful; see the notes after them.", "structure": {"cell": {"a": 4.033, "b": 5.519, "c": 20.512}, "sites": [["Na", "2a", 0, 0, 0], ["U", "4j", 0.5, 0, 0.3262], ["Se", "4i", 0, 0, 0.2261], ["Se", "8l", 0, 0.2453, 0.4058]], "relaxed_in": "r²SCAN+rVV10", "starting_structure": "a calculated one from the Open Quantum Materials Database"}, "values": {"plasma_frequency_eV": 3.61, "rms_fermi_velocity_1e5_m_per_s": 10.4, "resistivity_times_mean_free_path_1e-16_ohm_m2": 39.9, "lowest_plasma_frequency_eV": 0.07, "highest_plasma_frequency_eV": 6.25, "resistivity_times_mean_free_path_along_best_axis_1e-16_ohm_m2": 13.3, "resistivity_times_mean_free_path_along_worst_axis_1e-16_ohm_m2": null}, "ground_state": {"method": "r²SCAN+rVV10", "program": "dft", "energy_above_hull_meV_per_atom": 7, "magnetic_order": "antiferromagnetic", "kind_of_order_is_decided_in_this_method": false}, "notes_on_the_results": {"notes": ["The plasma frequency is 6.25 eV along b, 0.18 along a and 0.07 along c, with a root mean square of 3.61. On their own k-mesh, these sums have 0.12 states per eV and atom at the Fermi level.", "The resistivity times λ is 13.3 × 10⁻¹⁶ Ω m² along b, 6700 along a and over 100000 along c, with a harmonic mean of 39.9. A product of over 999 isn't given as a value, since it is only rough, and the k-mesh's noise can make it far too low.", "A plasma frequency under 0.2 eV may be mostly the k-mesh's noise.", "Its free electrons move almost only along one direction. Such a metal often opens a gap by a Peierls distortion, which needs a larger cell or less symmetry than the relaxation allows.", "The remaining notes are on the crystal's structure and ground state.", "The magnetic order is undecided, since the lowest states are too close to rank with confidence.", "Spin–orbit coupling takes the ground state's density of states at the Fermi level from 0.12 to 0.20 per eV per atom."]}, "run_times": {"this_property": ["r²SCAN+rVV10 single point with band energies, 44 runs (18 atoms, 256 k-points, spin-polarised): from 45 s (bands at 105 k-points) to 4.3 min (bands at 490 k-points) on 16 vCPUs, summing to 90 min.", "BoltzTraP2, band interpolation and Boltzmann transport, 5 runs (18 atoms, 18 bands): from 5 s (44 irreducible k-points) to 20 s (1,496 irreducible k-points) on 4 vCPUs (Intel Xeon), summing to 46 s.", "BoltzTraP2, band interpolation and Boltzmann transport, 2 runs (18 atoms, 18 bands): 74 s (3,910 irreducible k-points) and 6.7 min (10,787 irreducible k-points) on 32 vCPUs.", "Together these used 28 vCPU-hours."]}}